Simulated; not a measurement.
{"material": "amorphous Ge₂₄Te₄₀Se₃₆", "nominal_atomic_percent": {"Ge": 24.0, "Se": 36.0, "Te": 40.0}, "how_its_cells_were_made": "A learned potential (a NEP) cooled 6 melts of about 100 atoms (starting temperature 1200 K) at 0.7 K/ps, under 0.3 GPa, and another, PET-MAD, annealed them. VASP, in r²SCAN+rVV10 without spin, then relaxed each glass's atoms and volume at 0 K. The melts were cooled under a load, which was chosen to bring six trial glasses near their measured densities. So fast a quench leaves more disorder than a real glass has, and the composition may really crystallise or unmix.", "cells": 6, "density": {"method": "The volume that VASP's r²SCAN+rVV10 gave after the learned potential's quench.", "known_error": "It was about 4% under the measured density in 32 chalcogenide glasses and films.", "g_per_cm3": 4.86}, "thermal_conductivity": {"method": "Calculated by the harmonic theory of Allen and Feldman, in r²SCAN+rVV10 without spin, by our plane-wave PAW DFT code. That relaxed each cell's atoms again at its volume, to 0.003 eV/Å, and found its force constants by perturbation theory, at 300 eV and Γ. They were interpolated to 4×4×4 wavevectors, with the long-ranged forces of the Born charges. Those forces are left out in cell 6, where the filled and empty levels at that k-point, which may be a defect's, lie within 0.5 eV, and the levels there are smeared by 0.05 eV. A mode's diffusivity sums its couplings to the others by the heat flux, and we gave that sum's delta function a Gaussian's standard deviation of 0.32 to 0.33 meV, which is four spacings of the lower half of the modes. The modes have Bose–Einstein statistics, and the structure is frozen at every temperature. Anharmonicity, the long free paths of sound waves, any electrons' heat and a film's interfaces are left out.", "known_error": "It usually reads low, and it failed its check on changes. For about 35 chalcogenide glasses and films at room temperature, it gave a median of about 0.75 of the measured value, and 0.6 to 1.15 for eight in ten. Most bulk selenides read about 0.7, as did Ge₂Sb₂Te₅, the best-measured film, while one laboratory's films and two Te-rich glasses mostly read high. It followed the changes among bulk Ge–Ga–Se glasses, but among like tellurides it did worse than assuming none. Other temperatures are unchecked, and many such glasses soften or crystallise below 600 K.", "numerical_tests": "In tests on about ten chalcogenide cells, another k-point moved the value at 300 K by up to 4%, and the recommended 500 eV by about 1% at most. Leaving out the Born charges' forces lowered it by 2 to 6%. VASP's force constants, with our own sum, gave 7% more in one cell. Twice the atoms moved GeSe₂'s by −1 ± 3%.", "cautions": ["Some of these results are doubtful; see the notes after them."], "at_300_k_w_per_m_k": 0.122, "its_standard_error_over_the_cells": 0.002, "by_cell_at_300_k_w_per_m_k": {"1": 0.127, "2": 0.114, "3": 0.129, "4": 0.125, "5": 0.119, "6": 0.118}, "thermal_diffusivity_at_300_k_mm2_per_s": 0.102, "by_temperature_w_per_m_k": {"100 K": 0.114, "150 K": 0.118, "200 K": 0.12, "250 K": 0.121, "300 K": 0.122, "400 K": 0.123, "500 K": 0.123, "600 K": 0.123}, "notes_on_the_results": {"cautions": ["In cells 3 and 6, some interpolated modes away from Γ are imaginary, and are left out.", "In cell 3, halving or doubling the Gaussian changes the value at 300 K by 11%.", "In cell 3, halving or doubling the Gaussian changes the value at 100 K by 12%."]}}, "minimum_thermal_conductivity": {"method": "Cahill and Pohl's formula, for comparison, with the speeds of sound from Voigt's averages of VASP's r²SCAN+rVV10 elastic constants. For those a learned potential proposed how the ions follow a strain.", "known_error": "It reads high. For about 35 chalcogenides, the value at 300 K was a median 1.3 times the measured one, and 1.1 to 2.1 for eight in ten. Such cells' Young's moduli average about 14% under the measured ones, so the speeds are probably a little low.", "longitudinal_and_transverse_speeds_km_per_s": [2.13, 1.17], "at_300_k_w_per_m_k": 0.24, "at_high_temperature_w_per_m_k": 0.24}, "thermodynamics": {"method": "Our harmonic sums over the same r²SCAN+rVV10 modes of our DFT code, at constant volume.", "known_error": "They weren't checked against measurements. They leave out anharmonicity, expansion, the glass transition and the configurational entropy.", "heat_capacity_j_per_g_k": {"100 K": 0.19, "150 K": 0.22, "200 K": 0.234, "250 K": 0.242, "300 K": 0.246, "400 K": 0.251, "500 K": 0.253, "600 K": 0.254}, "vibrational_entropy_at_300_k_j_per_k_and_mole_of_atoms": 44.5, "zero_point_energy_mev_per_atom": 23.8}, "vibrations": {"method": "Our sums over the same harmonic r²SCAN+rVV10 modes and Allen–Feldman diffusivities of our DFT code, with the cells pooled. A participation ratio is 1 where all atoms share a mode's energy equally.", "known_error": "They weren't checked against measurements. In four cells of various glasses, VASP's wavenumbers agreed within about 5 cm⁻¹ (root mean square). So small a cell describes the lowest band poorly, and overstates a localised mode's participation ratio.", "columns": ["per cent of the modes", "their mean diffusivity in mm²/s", "per cent of the conductivity at 300 K", "their mean participation ratio at Γ", "per cent of the infrared intensity at Γ, by the Born charges of cells 1, 2, 3, 4 and 5"], "by_wavenumber_per_cm": {"0 to 20": [3.6, 0.408, 14.8, 0.34, 0.8], "20 to 40": [10.6, 0.25, 27.1, 0.42, 2.4], "40 to 60": [12.8, 0.177, 23.0, 0.43, 3.5], "60 to 80": [13.1, 0.129, 17.2, 0.43, 4.6], "80 to 100": [10.9, 0.08, 8.8, 0.36, 5.9], "100 to 120": [5.9, 0.042, 2.5, 0.25, 3.5], "120 to 140": [4.1, 0.024, 1.0, 0.17, 4.1], "140 to 160": [4.5, 0.017, 0.7, 0.11, 5.0], "160 to 180": [6.0, 0.014, 0.8, 0.11, 3.6], "180 to 200": [3.9, 0.006, 0.2, 0.07, 4.3], "200 to 220": [3.5, 0.008, 0.3, 0.06, 5.9], "220 to 240": [5.0, 0.015, 0.7, 0.08, 13.7], "240 to 260": [5.5, 0.024, 1.2, 0.12, 19.7], "260 to 280": [4.2, 0.023, 0.8, 0.11, 10.5], "280 to 300": [4.5, 0.017, 0.7, 0.1, 9.1], "300 to 320": [1.8, 0.007, 0.1, 0.06, 3.4], "320 to 340": [0.2, 0.003, 0.0, 0.04, 0.1]}}, "dielectric_response": {"method": "Perturbation theory in r²SCAN+rVV10 by our DFT code, on one shifted k-point, with the ions' part from the harmonic modes at Γ. One soft mode can dominate that part in a cell, so these are medians over cells 1, 2, 3, 4 and 5.", "known_error": "These weren't checked against measurements, and defect levels in a quenched cell's gap can inflate them. In 99 chalcogenide cells the electronic constant was a median 6% above that of a method in VASP, and the static one 9%. In cells 1, 2, 3, 4 and 5, the program warned that the k-points may be too few for this response.", "electronic_dielectric_constant": 10.4, "static_dielectric_constant": 19.3, "mean_born_charges_e": {"Ge": 2.41, "Se": -1.4, "Te": -0.18}}, "run_times": ["r²SCAN+rVV10 relaxation, perturbation theory with a field and Allen–Feldman sums in our DFT code, 5 runs (100 atoms): 2,337 to 3,637 s each on 16 vCPUs (AMD EPYC).", "r²SCAN+rVV10 relaxation, perturbation theory and Allen–Feldman sums in our DFT code (100 atoms): 3,755 s on 16 vCPUs (AMD EPYC)."]}